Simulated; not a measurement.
{"formula": "Y4Zr3O12", "space_group": "P-1", "property": "surface energy and band edges", "of": {"face": "(1 1 2)", "termination": "O, with O at 0.10 Å and 4 O at 0.27 Å beneath it as cut"}, "method": {"name": "r²SCAN on a slab, with HSE06 for the band edges that are marked so", "program": "dft", "known_error": "In our tests on ten faces, ionisation energies were on average 0.4 eV off in HSE06 and 0.8 in r²SCAN, and up to 1.1 and 1.7 too low (MgO), and seven faces' affinities 0.3 and 0.4 eV off on average, and up to 0.9 and 1.2; the surface energy is untested."}, "notes": ["The band edges are the crystal's own, and leave out the face's states in the gap.", "The cut breaks 9.7 Y–O (2.23 to 2.40 Å) and 4.9 Zr–O (2.12 to 2.19 Å) bonds per nm², for the two new faces together.", "The slab is bare and stoichiometric. A learned potential (PET-OMat) chose its cut and starting positions, from which r²SCAN relaxed it, with its middle held. A reconstruction may have been missed.", "The remaining notes are on the crystal's structure and ground state.", "The gap in r²SCAN is typically 20 to 30% too narrow, by our tests."], "caution": "The crystal's structure or ground state is in some doubt; see the notes after the results.", "structure": {"cell": {"a": 6.362, "b": 6.443, "c": 12.768, "alpha": 99.29, "beta": 99.25, "gamma": 99.33}, "sites": [["Y", "2i", 0.1129, 0.134, 0.4015], ["Y", "2i", 0.1914, 0.3898, 0.6819], ["Y", "2i", 0.2034, 0.3897, 0.1813], ["Y", "2i", 0.3584, 0.6948, 0.9479], ["Zr", "2i", 0.1079, 0.1434, 0.9056], ["Zr", "2i", 0.3528, 0.6733, 0.4471], ["Zr", "2i", 0.4913, 0.9933, 0.7469], ["O", "2i", 0.0648, 0.8321, 0.9621], ["O", "2i", 0.0717, 0.4146, 0.8423], ["O", "2i", 0.0899, 0.8187, 0.4614], ["O", "2i", 0.0931, 0.4333, 0.3423], ["O", "2i", 0.1804, 0.0562, 0.7158], ["O", "2i", 0.1839, 0.0353, 0.2048], ["O", "2i", 0.3144, 0.4046, 0.029], ["O", "2i", 0.3275, 0.4231, 0.5336], ["O", "2i", 0.4224, 0.0758, 0.9056], ["O", "2i", 0.426, 0.6966, 0.2934], ["O", "2i", 0.4278, 0.6833, 0.7787], ["O", "2i", 0.4717, 0.1112, 0.4107]], "relaxed_in": "r²SCAN", "starting_structure": "a calculated one from the Materials Project", "slab": {"atoms": 228, "thickness_A": 18.2, "surface_cell": {"a": 9.76, "b": 16.86, "gamma": 90.4}}}, "values": {"surface_energy_J_per_m2": 0.95, "ionisation_energy_eV": 6.61, "electron_affinity_eV": 1.85, "ionisation_energy_hse06_eV": 7.32, "electron_affinity_hse06_eV": 1.45, "gap_at_face_eV": 4.45, "filled_surface_states_above_valence_top_eV": 0.31, "tensile_surface_stress_averaged_over_directions_N_per_m": 2.9, "outer_atoms_move_out_from_slab_middle_A": {"O": -0.35}}, "ground_state": {"method": "r²SCAN", "program": "dft", "energy_above_hull_meV_per_atom": 7, "magnetic_order": "none"}, "notes_on_the_results": {"notes": ["Relaxing forms new Zr–O bonds of 2.20 Å in place of severed ones.", "The remaining notes are on the crystal's structure and ground state.", "The crystal lies 7 meV per atom above another structure of this formula, one from the Materials Project in space group P-1 too but with its atoms arranged differently."]}, "run_times": {"this_property": ["The learned potential PET-OMat, first guess at the structure, which DFT may not use (38 atoms): 18 s on 4 vCPUs (AMD EPYC).", "The learned potential PET-OMat, screening and relaxations of candidate slabs, 4 runs: from 2.1 min (at most 128 atoms, 1 face) to 9.9 min (at most 128 atoms, 12 faces) on 16 vCPUs (AMD EPYC), summing to 20 min.", "r²SCAN relaxation in a fixed cell, 8 runs (cell with vacuum): from 25 s (38 atoms, 9 k-points, 7 steps) to 2.0 min (228 atoms, 2 k-points, 6 steps) on 16 vCPUs (AMD EPYC), summing to 7.5 min.", "r²SCAN single point, 14 runs: from 10 s (38 atoms, 48 k-points) to 3.5 min (228 atoms, 6 k-points, cell with vacuum) on 16 vCPUs (AMD EPYC), summing to 11 min.", "r²SCAN single point (38 atoms, 4 k-points, cell with vacuum): 18 s on 4 vCPUs (AMD EPYC).", "r²SCAN single point with band energies, 5 runs: from 10 s (38 atoms, 18 k-points, bands at 1 k-point) to 7.1 min (228 atoms, 6 k-points, bands at 14 k-points, cell with vacuum) on 16 vCPUs (AMD EPYC), summing to 12 min.", "r²SCAN single point with band energies (38 atoms, 12 k-points, bands at 1 k-point): 36 s on 4 vCPUs (AMD EPYC).", "HSE06 single point with band energies (38 atoms, 12 k-points, bands at 5 k-points): 37 s on 16 vCPUs (AMD EPYC).", "HSE06 single point, 4 runs (cell with vacuum): from 33 s (38 atoms, 4 k-points) to 5.5 min (152 atoms, 2 k-points) on 16 vCPUs (AMD EPYC), summing to 8.1 min.", "Together these used 16 vCPU-hours.", "These runs were for 4 cuts of its faces together."]}}